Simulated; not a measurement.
{"formula": "C12H14MnN4O14", "space_group": "P-1", "property": "electric field gradients and quadrupole couplings", "method": {"name": "r²SCAN+U+rVV10 (U = 1.7 eV on Mn)", "program": "dft", "known_error": "In our tests on 74 crystals, none a known magnet or with a U, 83 quadrupole couplings lay typically 10% from the measured ones, but small ones can be far off, and in four salts with nearly degenerate d orbitals Fe's Mössbauer splittings were mostly 1.6 to 3 times too large."}, "notes": ["The gradients are for atoms at rest. Vzz is the tensor's principal value of largest size. A coupling is the size of eQVzz/h, for the isotope's tabulated quadrupole moment Q (Stone, IAEA, INDC(NDS)-0833, 2021). A site's number counts its element's sites in the structure's order.", "The gradients are those of the magnetic state, whose order, uneven filling of the orbitals or slight distortion can give a site a gradient or an asymmetry that the structure's symmetry forbids. Where it makes a site's atoms differ, the largest is given. An NQR line leaves out the hyperfine field of that order, which would split it.", "Our tests had no ²H, and no ¹⁴N in a molecule. Where water or a CH₃, NH₃ or NH₄ group turns, a measured coupling is an average, and can be far smaller.", "The remaining notes are on the crystal's structure and ground state.", "In our tests on oxides, the gap in r²SCAN with a U missed measured ones by 0.5 eV on average, and was about as often too wide as too narrow.", "r²SCAN+U+rVV10 can choose the wrong magnetic order, or give one to a crystal that really has none."], "caution": "Some of these results are doubtful; see the notes after them.", "structure": {"cell": {"a": 7.305, "b": 7.746, "c": 8.346, "alpha": 63.85, "beta": 80.07, "gamma": 88.87}, "sites": [["Mn", "1a", 0, 0, 0], ["C", "2i", 0.1123, 0.3106, 0.099], ["C", "2i", 0.2795, 0.3616, 0.9478], ["C", "2i", 0.3596, 0.5474, 0.8618], ["C", "2i", 0.4147, 0.5406, 0.3322], ["C", "2i", 0.5055, 0.2753, 0.7576], ["C", "2i", 0.4887, 0.4047, 0.2776], ["O", "2i", -0.0023, 0.266, 0.7514], ["O", "2i", 0.0046, 0.8234, 0.8668], ["O", "2i", 0.101, 0.4135, 0.1811], ["O", "2i", 0.1525, 0.7685, 0.5054], ["O", "2i", 0.29, 0.0497, 0.9742], ["O", "2i", 0.2903, 0.1599, 0.5052], ["O", "2i", 0.4382, 0.1132, 0.2803], ["N", "2i", 0.3553, 0.2273, 0.8943], ["N", "2i", 0.4007, 0.2129, 0.3614], ["H", "2i", 0.0563, 0.7503, 0.3428], ["H", "2i", 0.0596, 0.6287, 0.2299], ["H", "2i", 0.0651, 0.7077, 0.6218], ["H", "2i", 0.186, 0.8951, 0.4919], ["H", "2i", 0.3, 0.6534, 0.9035], ["H", "2i", 0.2955, 0.5054, 0.4404], ["H", "2i", 0.4457, 0.8424, 0.2706]], "relaxed_in": "r²SCAN+U+rVV10 (U = 1.7 eV on Mn)", "starting_structure": "a measured one from the Crystallography Open Database"}, "values": {"sites": {"Mn": {"Vzz_1e21_V_per_m2": -4.3, "asymmetry": 0.88, "Vzz_axis": "at 26° to its shortest bond (to O)", "isotope": "55Mn", "quadrupole_coupling_size_MHz": 34.3, "highest_NQR_line_MHz": 9.27}, "C1": {"Vzz_1e21_V_per_m2": 3.15, "asymmetry": 0.07}, "C2": {"Vzz_1e21_V_per_m2": -2.37, "asymmetry": 0.21}, "C3": {"Vzz_1e21_V_per_m2": 3.59, "asymmetry": 0.31}, "C4": {"Vzz_1e21_V_per_m2": 3.38, "asymmetry": 0.25}, "C5": {"Vzz_1e21_V_per_m2": -3.4, "asymmetry": 0.19}, "C6": {"Vzz_1e21_V_per_m2": -2.85, "asymmetry": 0.64}, "O1": {"Vzz_1e21_V_per_m2": -13.0, "asymmetry": 0.84, "isotope": "17O", "quadrupole_coupling_size_MHz": 8.08, "highest_NQR_line_MHz": 2.19}, "O2": {"Vzz_1e21_V_per_m2": -12.3, "asymmetry": 0.68, "isotope": "17O", "quadrupole_coupling_size_MHz": 7.61, "highest_NQR_line_MHz": 2.12}, "O3": {"Vzz_1e21_V_per_m2": -12.7, "asymmetry": 0.57, "isotope": "17O", "quadrupole_coupling_size_MHz": 7.87, "highest_NQR_line_MHz": 2.23}, "O4": {"Vzz_1e21_V_per_m2": -13.7, "asymmetry": 0.83, "isotope": "17O", "quadrupole_coupling_size_MHz": 8.47, "highest_NQR_line_MHz": 2.3}, "O5": {"Vzz_1e21_V_per_m2": 24.7, "asymmetry": 0.65, "isotope": "17O", "quadrupole_coupling_size_MHz": 15.3, "highest_NQR_line_MHz": 4.29}, "O6": {"Vzz_1e21_V_per_m2": -21.7, "asymmetry": 0.69, "isotope": "17O", "quadrupole_coupling_size_MHz": 13.4, "highest_NQR_line_MHz": 3.74}, "O7": {"Vzz_1e21_V_per_m2": -21.6, "asymmetry": 0.73, "isotope": "17O", "quadrupole_coupling_size_MHz": 13.4, "highest_NQR_line_MHz": 3.7}, "N1": {"Vzz_1e21_V_per_m2": 3.78, "asymmetry": 0.19, "isotope": "14N", "quadrupole_coupling_size_MHz": 1.87, "highest_NQR_line_MHz": 1.49}, "N2": {"Vzz_1e21_V_per_m2": -2.09, "asymmetry": 0.35, "isotope": "14N", "quadrupole_coupling_size_MHz": 1.03, "highest_NQR_line_MHz": 0.867}, "H1": {"Vzz_1e21_V_per_m2": 2.92, "asymmetry": 0.14, "isotope": "2H", "quadrupole_coupling_size_MHz": 0.202, "highest_NQR_line_MHz": 0.158}, "H2": {"Vzz_1e21_V_per_m2": 3.87, "asymmetry": 0.11, "isotope": "2H", "quadrupole_coupling_size_MHz": 0.268, "highest_NQR_line_MHz": 0.208}, "H3": {"Vzz_1e21_V_per_m2": 3.27, "asymmetry": 0.14, "isotope": "2H", "quadrupole_coupling_size_MHz": 0.226, "highest_NQR_line_MHz": 0.178}, "H4": {"Vzz_1e21_V_per_m2": 4.15, "asymmetry": 0.1, "isotope": "2H", "quadrupole_coupling_size_MHz": 0.287, "highest_NQR_line_MHz": 0.222}, "H5": {"Vzz_1e21_V_per_m2": 2.78, "asymmetry": 0.04, "isotope": "2H", "quadrupole_coupling_size_MHz": 0.192, "highest_NQR_line_MHz": 0.146}, "H6": {"Vzz_1e21_V_per_m2": 2.8, "asymmetry": 0.01, "isotope": "2H", "quadrupole_coupling_size_MHz": 0.194, "highest_NQR_line_MHz": 0.146}, "H7": {"Vzz_1e21_V_per_m2": 2.77, "asymmetry": 0.08, "isotope": "2H", "quadrupole_coupling_size_MHz": 0.192, "highest_NQR_line_MHz": 0.147}}}, "ground_state": {"method": "r²SCAN+U+rVV10", "program": "dft", "energy_above_hull_meV_per_atom": 381, "magnetic_order": "ferromagnetic", "kind_of_order_is_decided_in_this_method": false}, "notes_on_the_results": {"notes": ["By Löwdin's projections, Mn's d orbitals hold 5.16 electrons, and dxy + dx²−y² − (dxz + dyz)/2 − dz² is −0.03, with z along the axis of Vzz. These counts move charge from anions to cations, so they compare only between sites with like neighbours, and to about 0.03 electron. A positive imbalance makes Vzz more positive, but uneven p orbitals, which aren't counted, often outweigh it.", "Where the asymmetry is near 1, Vzz's sign and axis say little.", "The remaining notes are on the crystal's structure and ground state.", "Its volume ends 7% smaller than in the measured structure from which it began. The calculation leaves out thermal and zero-point expansion.", "The magnetic order is undecided, since the lowest states are too close to rank with confidence. The spins lie 7.3 Å or more apart and hardly couple, so they would be paramagnetic at all but the lowest temperatures."]}, "run_times": {"this_property": ["r²SCAN+U+rVV10 single point with electric field gradients (45 atoms, 120 k-points, spin-polarised): 87 s on 16 vCPUs (AMD EPYC).", "r²SCAN+U+rVV10 single point (45 atoms, 120 k-points, spin-polarised): 2.5 min on 16 vCPUs (Intel Xeon).", "Together these used 64 vCPU-minutes."]}}